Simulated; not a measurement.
{"formula": "BaVO3", "space_group": "Cm", "property": "orbital make-up of the electronic states", "method": {"name": "r²SCAN+U (U = 1 eV on V), with Löwdin's projections of the states", "program": "our DFT code", "known_error": "In our tests on eleven compounds of Cr to Ni, VASP's U, which acts on other orbitals than our DFT code's, gave the d states 1 to 9 points more of the valence edge, in one made the lowest empty state another band's, and moved the d states' centre up by up to 0.4 eV and the anion's p down by up to 0.6 in the five where those were compared, while another choice of orbitals often changes a share by 10 to 60% of itself."}, "notes": ["Our DFT code projects the states on free atoms' orbitals, made orthogonal by Löwdin's method, and our own script averages over energy, so counts and shares are approximate.", "A shell's centre is the mean energy of the middle 80% of its filled states, over all its element's atoms, and its marks are the means around their 10% and 90% points. Its count includes its share of the bonds, so a formally empty shell has one too.", "What a shell has below the lowest energy that is counted, as in the 2s bands of N, O and F, is left out, so its count can be short.", "Energies are from the valence-band top, and states are counted down to −12 eV, or −17 for Ba 5p. A shell may have gaps between its marks, so its centre is a mean and needn't be a level. Weight in a distant band can pull a mark far out, and the centre too.", "The U lowers the filled states of the shell that it acts on and raises the empty ones, so these figures depend on its size.", "The shares of the highest filled and the lowest empty state are means over any states that are degenerate with them. Those within 0.3 eV can differ, since a flatter band nearby can outweigh that state.", "The rest of the states lies in shells that aren't named, such as most elements' outer s, or in no orbital, as between the atoms. Most metals' empty p shells aren't projected on, so their neighbours' counts and shares take in part of that weight.", "The empty d shell of Ba is projected on for the shares, and not for the counts.", "The d shell of Ba is wide enough to take in part of the neighbours' states, so its weight in the filled states can be too high.", "These states are calculated without spin–orbit coupling, which would split Ba 5p.", "The remaining notes are on the crystal's structure and ground state.", "In our tests on oxides, the gap in r²SCAN with a U missed measured ones by 0.5 eV on average, and was about as often too wide as too narrow.", "r²SCAN+U can choose the wrong magnetic order, or give one to a crystal that really has none.", "With a U, an order of the d orbitals can distort a crystal far more than it really does."], "caution": "The crystal's structure or ground state is in some doubt; see the notes after the results.", "structure": {"cell": {"a": 9.946, "b": 5.745, "c": 7.747, "beta": 115.17}, "sites": [["Ba", "2a", 0, 0, 0], ["Ba", "2a", 0.2133, 0, 0.6454], ["Ba", "2a", 0.4271, 0, 0.2855], ["V", "2a", 0.592, 0, 0.7789], ["V", "2a", 0.7177, 0, 0.1478], ["V", "2a", 0.8348, 0, 0.5066], ["O", "2a", 0.5109, 0, 0.9747], ["O", "2a", 0.708, 0, 0.6518], ["O", "2a", 0.9195, 0, 0.3087], ["O", "4b", 0.1935, 0.2779, 0.3125], ["O", "4b", 0.232, 0.2756, 0.9778], ["O", "4b", 0.4596, 0.2487, 0.6441]], "relaxed_in": "r²SCAN+U (U = 1 eV on V)", "starting_structure": "a guess, made by putting other elements into another crystal's structure, and relaxing or resizing it with learned potentials"}, "values": {"filled_shells": {"Ba 5p": {"electrons_per_atom": 5.9, "centre_eV": -12.25, "lower_mark_eV": -12.5, "upper_mark_eV": -11.1}, "V 3d": {"electrons_per_atom": 3.0, "centre_eV": -3.98, "lower_mark_eV": -5.8, "upper_mark_eV": -0.3}, "O 2p": {"electrons_per_atom": 5.0, "centre_eV": -3.89, "lower_mark_eV": -5.6, "upper_mark_eV": -2.2}}, "shares_within_0.3_eV_of_the_valence_band_top_percent": {"V 3d": 70, "O 2p": 27, "Ba 5d": 1, "the rest": 2}, "shares_within_0.3_eV_of_the_conduction_band_bottom_percent": {"V 3d": 74, "O 2p": 22, "Ba 5d": 2, "the rest": 2}, "shares_of_the_highest_filled_state_percent": {"V 3d": 72, "O 2p": 26, "Ba 5d": 2, "the rest": 1}, "shares_of_the_lowest_empty_state_percent": {"V 3d": 64, "O 2p": 30, "Ba 5d": 1, "the rest": 5}, "other_spins_edge_below_the_valence_band_top_eV": 1.75, "other_spins_edge_above_the_conduction_band_bottom_eV": 0.11, "top_and_bottom_have_opposite_spins": false}, "ground_state": {"method": "r²SCAN+U", "program": "our DFT code", "energy_above_hull_meV_per_atom": 67, "magnetic_order": "ferromagnetic"}, "notes_on_the_results": {"notes": ["The highest energy at which Ba 5p holds most of the states is −11.88 eV, and the next band begins 5.35 eV above that.", "The remaining notes are on the crystal's structure and ground state.", "The crystal's relaxation began in space group R-3m with 15 atoms in the primitive cell, and didn't keep that symmetry.", "The lowest calculated mixture of competing phases rests on the fitted energy of V, with which that metal's compounds are usually off by 0.1 eV for each of its atoms, and seldom by over 0.3. Alloys and other metal-rich compounds of V are left out in r²SCAN+U, and one of them might lower the mixture.", "The electrons with a U may settle in several states, and this is the lowest that a search found in this cell."]}, "run_times": {"this_property": ["Our DFT code, r²SCAN+U single point with density of states, 2 runs (15 atoms, 144 k-points, 1,152-point k-mesh for the density of states, spin-polarised): 2.4 to 2.6 min each on 16 vCPUs (AMD EPYC).", "Of these, the runs added for the analysis of the shells (methods run: r²SCAN+U) used 38 vCPU-minutes.", "Of these, the runs added for the analysis of the band edges (methods run: r²SCAN+U) used 42 vCPU-minutes.", "A calculation may also rest on runs that weren't added for it."]}}